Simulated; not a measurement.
{"formula": "Ag2Te", "space_group": "P-3m1", "property": "Bader charges", "method": {"name": "r²SCAN+rVV10, with Bader's analysis of the density", "program": "our DFT code", "known_error": "In our tests on over 100 crystals, our DFT code's and VASP's mean charges of an element differed by 0.01 e in the median, and by about 0.3 e at most, in perchlorates, where our DFT code's match a calculation with all the electrons."}, "notes": ["A Bader charge is not an oxidation state: in a salt it's usually smaller, and in an alloy it also counts how the atoms share the space.", "Our own script averages the atoms' charges, and gives any maximum of the density on a bond between two like atoms of a non-metal or metalloid to those atoms.", "The values leave out spin–orbit coupling.", "The remaining notes are on the crystal's structure and ground state.", "r²SCAN+rVV10 puts Cu's and Ag's filled d levels too high, so such a compound's gap is typically 0.6 to 1.1 eV too narrow, and can close.", "With spin–orbit coupling a gap in r²SCAN+rVV10 is usually too narrow, so it needn't be nearer the real one than the gap without."], "structure": {"cell": {"a": 4.694, "c": 7.403}, "sites": [["Ag", "2c", 0, 0, 0.2078], ["Ag", "2d", "1/3", "2/3", 0.0799], ["Te", "2d", "1/3", "2/3", 0.6963]], "relaxed_in": "r²SCAN+rVV10", "starting_structure": "a calculated one from the Alexandria database"}, "values": {"mean_charges_e": {"Ag": 0.13, "Te": -0.27}, "mean_basin_volumes_Å3": {"Ag": 19.1, "Te": 32.4}}, "ground_state": {"method": "r²SCAN+rVV10", "program": "our DFT code", "energy_above_hull_meV_per_atom": 15, "magnetic_order": "none"}, "notes_on_the_results": {"notes": ["The remaining notes are on the crystal's structure and ground state.", "The crystal's relaxation began in space group C2/m with 6 atoms in the primitive cell, and ended within 0.03 Å of the higher symmetry of space group P-3m1.", "The crystal lies 15 meV per atom above another structure of this formula, a measured one (COD 2001429) in space group P2_1/c."]}, "run_times": {"this_property": ["Our DFT code, r²SCAN+rVV10 single point with Bader charges (6 atoms, 300 k-points): 32 s on 4 vCPUs (Intel Xeon)."]}}